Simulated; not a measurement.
{"formula": "Sc4FeIn", "space_group": "C2/c", "property": "Bader charges", "method": {"name": "r²SCAN, with Bader's analysis of the density", "program": "our DFT code", "known_error": "In our tests on over 100 crystals, our DFT code's and VASP's mean charges of an element differed by 0.01 e in the median, and by about 0.3 e at most, in perchlorates, where our DFT code's match a calculation with all the electrons."}, "notes": ["Sites are numbered by element in the order of the structure's list, and are given only where an element's atoms differ by 0.05 e or more.", "A Bader charge is not an oxidation state: in a salt it's usually smaller, and in an alloy it also counts how the atoms share the space.", "Our own script averages the atoms' charges, and gives any maximum of the density on a bond between two like atoms of a non-metal or metalloid to those atoms.", "Electrons between the atoms, as in an electride, count as an atom's unless the density has a maximum there.", "The remaining notes are on the crystal's structure and ground state.", "r²SCAN puts the magnetic metals Cr, Fe and Co too low in energy beside many of their compounds, so one that has been made can seem unstable, most of all where that element is among its competing phases.", "r²SCAN can give a metal moments that are too large, or that the real one lacks, and can choose the wrong order."], "caution": "The crystal's structure or ground state is in some doubt; see the notes after the results.", "structure": {"cell": {"a": 8.257, "b": 12.486, "c": 5.497, "beta": 109.25}, "sites": [["Sc", "8f", 0.1088, 0.1683, 0.0564], ["Sc", "8f", 0.2206, 0.4252, 0.3632], ["Fe", "4e", 0, 0.0009, 0.25], ["In", "4e", 0, 0.6291, 0.25]], "relaxed_in": "r²SCAN", "starting_structure": "a calculated one from the Alexandria database"}, "values": {"mean_charges_e": {"Sc": 1.21, "Fe": -2.43, "In": -2.4}, "charges_of_unlike_sites_e": {"Sc1": 1.16, "Sc2": 1.25}, "mean_basin_volumes_Å3": {"Sc": 15.4, "Fe": 27.9, "In": 44.3}}, "ground_state": {"method": "r²SCAN", "program": "our DFT code", "energy_above_hull_meV_per_atom": 100, "magnetic_order": "ferrimagnetic", "kind_of_order_is_decided_in_this_method": false}, "notes_on_the_results": {"notes": ["The remaining notes are on the crystal's structure and ground state.", "The magnetic order is undecided, since the lowest states are too close to rank with confidence."]}, "run_times": {"this_property": ["Our DFT code, r²SCAN single point with Bader charges (12 atoms, 320 k-points, spin-polarised): 77 s on 16 vCPUs (AMD EPYC)."]}}